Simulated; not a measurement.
{"formula": "BiSbS3", "space_group": "Pnma", "property": "barrier to an ion's migration", "of": {"ion": "Bi", "charge": 3, "mechanism": "vacancy", "path": "the easiest"}, "method": {"name": "r²SCAN+rVV10 in a supercell, on paths from nudged elastic bands in the learned potential PET-MAD", "program": "The DFT code, with UPET 0.3.1 and ASE 3.30 for the paths", "known_error": ""}, "notes": ["The barrier is the least energy, above the lowest form of one isolated vacancy, at which the hops that were found join into an endless path. The energy to make the vacancy, its binding to other defects, and zero-point motion are left out.", "The supercell has 60 atoms and repeats every 11.1 Å, with the crystal's lattice held. The vacancy is made by removing Bi³⁺, against a uniform background charge, so no polaron goes with it. A real vacancy may take a lower charge than that.", "The potential's own figures come from structures that the learned potential PET-MAD relaxed and DFT didn't. The potential was trained on r²SCAN, and has no notion of charge.", "The search follows a limited number of forms and hops, and can miss a lower path.", "Fixed settings of the search for hops, unless a run says otherwise: BFGS relaxes the defect's forms to 0.015 eV/Å or for 150 steps, whichever comes first. Each hop is first relaxed halfway along, in up to 5 of the roomiest ways past the atoms in between. Only hops that may bear on a barrier, and a few more, get a band, by one of those ways. Another way gets one only if its middle lies below that band's top, so a lower way can be missed. A band starts with 5 to 9 images between its ends, and has springs of 1 eV/Å² and the improved tangent. FIRE moves it to 0.3 eV/Å or for 25 steps, and then, with its top image climbing and looser limits for the others, to 0.04 eV/Å or for 80 steps. A band that passes a resting place is split there. A top image that hasn't settled is then moved on its own, by BFGS. A hop is given up if its ends relax to other places, if over 0.12 eV/Å is left on its top image, or if an atom jumps over 2.2 Å between images. In a larger cell BFGS relaxes each form and saddle to 0.01 eV/Å or for 110 steps, with a saddle kept from moving along its unstable mode, or along its band if none is found. It counts as lost there if its fastest atom's distance to one of its 4 nearest neighbours changes by over 0.3 Å. Any band still running 120 minutes into the search is stopped, and so is any relaxation at 180 minutes.", "Fixed settings of the denser bands in PET-MAD: up to 12 hops that still have no saddle, and may decide the easiest path or the barrier that was asked for, get such bands from two starts, and keep the lower. Those have 7 to 35 images between their ends, whatever number the run has set, and springs of 5 eV/Å². FIRE moves them whole for up to 250 steps, and only then do their top images climb, by BFGS. They are given up 220 minutes into the search, and in this potential the search's other two limits on time are 180 minutes longer than usual.", "Fixed settings of DFT's correction of a hop: it takes up to 10 quasi-Newton steps, which start from the potential's force constants and move no atom over 0.2 Å. They end once the next is predicted to change the energy by under 0.02 eV, or 0.06 after the last that is allowed, and that change is added. A saddle whose first forces reach 0.15 eV/Å (rms) is also tested by a step off it, if any step is left.", "The values leave out spin–orbit coupling.", "The remaining notes are on the crystal's structure and ground state.", "Without spin–orbit coupling, the gap in r²SCAN+rVV10 of a compound of Pb, Bi or Po can be far wider than the real one, as it is in PbTe and Bi₂Te₃.", "With spin–orbit coupling a gap in r²SCAN+rVV10 is usually too narrow, so it needn't be nearer the real one than the gap without."], "caution": "Some of these results are doubtful; see the notes after them.", "structure": {"cell": {"a": 11.317, "b": 3.932, "c": 11.14}, "sites": [["Bi", "4c", 0.0083, 0.25, 0.1695], ["Sb", "4c", 0.3481, 0.25, 0.9595], ["S", "4c", 0.0501, 0.25, 0.624], ["S", "4c", 0.2069, 0.25, 0.3097], ["S", "4c", 0.3775, 0.25, 0.56]], "relaxed_in": "r²SCAN+rVV10", "starting_structure": "a calculated one from the Materials Project"}, "values": {"barrier_eV": 1.39, "path_crosses_the_crystal": "along b", "hops_calculated_in_DFT": [{"between": "two Bi sites", "length_Å": 3.93, "direction": "along b", "saddle_above_the_lowest_form_eV": 1.39}], "neighbours_of_the_moving_ion": {"at_the_limiting_saddle": "3 S at 2.47 to 2.81 Å, 2 more S at 2.98 to 3.30 Å and 1 Bi at 3.52 Å", "nearest_other_atom_there": "S at 3.56 Å", "nearest_S_there_had_they_not_moved": "2.09 to 3.49 Å", "nearest_S_when_it_is_on_its_lattice_site": "6 at 2.65 to 3.10 Å"}, "by_the_learned_potential_alone": {"barrier_without_size_correction_eV": 1.36, "energies_along_the_limiting_hop_without_size_correction_eV": [0.0, 0.08, 0.7, 1.36, 1.26, 1.36, 0.74, 0.13, 0.0], "limiting_hop_bows_by_Å": 1.0}}, "ground_state": {"method": "r²SCAN+rVV10", "program": "dft", "energy_above_hull_meV_per_atom": 2, "magnetic_order": "none"}, "notes_on_the_results": {"notes": ["The barrier isn't corrected for the strain between the defect and its periodic copies, which is often worth 0.1 eV. The potential's correction, from a cell of 240 atoms (19.8 Å), wasn't applied, since not every form and saddle could be followed into that cell. By a sum over point charges, the charge's interaction with its copies makes the barrier too high by about 1.3 eV divided by the static permittivity, which wasn't calculated.", "In the potential, and before any correction for the cell's size, the limiting hop has a resting place on the way, 0.10 eV below the saddle.", "On the potential's vacancy and saddle, r²SCAN+rVV10 found forces of 0.11 eV/Å (rms). Relaxing them in r²SCAN+rVV10 moved atoms by up to 0.11 Å. That took 1 step for the vacancy and 1 step for the saddle.", "Of 3 candidate hops, the potential has a finished band for each. With no correction for the cell's size, it has the limiting hop's top at 1.36 eV. The lowest hops that this calculation left to the potential are one of 4.26 Å, with its top at 1.99 eV; one of 5.94 Å in the ac plane, at 2.23 eV.", "Joining hops into one network in all three directions takes 2.25 eV, by a calculation that rests partly on structures which only the potential relaxed. The search tries no hop longer than 6.3 Å, and the 2.25 eV hop is nearly that long, so it may have missed a lower path. The 2.25 eV is by Bi's own sites alone, and a path by way of Sb's is probably lower.", "To the potential this lattice is squeezed, with a mean pressure of 1.0 GPa, which can shift its own values.", "In the supercell the potential has 1.36 eV for the saddle that limits its own easiest path, and on the same structures, with no atom moved, a second potential, PET-OMat, has 1.24 eV."]}, "run_times": {"this_property": ["The learned potential PET-MAD, relaxations and nudged elastic bands for a vacancy's hops, then single points of the smaller cell in PET-OMat (59 atoms, at least 3 paths, minima and saddles relaxed again with 239 atoms): 4.9 min on 16 vCPUs (Intel Xeon).", "The learned potential PET-MAD, finite-difference Hessian to precondition DFT's steps, 2 runs (59 atoms): 33 to 45 s each on 4 vCPUs (Intel Xeon).", "r²SCAN+rVV10 single point, 4 runs (59 atoms, 1 k-point, charged cell): 25 to 41 s each on 4 vCPUs (Intel Xeon), summing to 2.2 min.", "Together these used 92 vCPU-minutes."]}}